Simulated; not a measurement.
{"formula": "TmPO4", "space_group": "I4_1/amd", "property": "Seebeck coefficient against doping and temperature", "of": {"carriers": "holes"}, "method": {"name": "Boltzmann equation at a constant relaxation time, on r²SCAN's bands with spin–orbit coupling", "program": "VASP 6.6.1 and BoltzTraP2 26.3.1", "known_error": "In our only tests with gaps over 1 eV in r²SCAN, on three oxides and TiCoSb, whose gaps reach 2.2 eV, it fell short of all 14 measured coefficients, typically by a third."}, "notes": ["The bands are VASP's, with its own PAW files, since our DFT code can't give spin–orbit coupling with the PAW files that we made to hold 4f in the core. So their gap without the coupling can differ from the ground state's.", "BoltzTraP2 interpolated the bands from 178 k-points that symmetry leaves distinct, and misses further points near the edges by about 2 meV.", "Each mass is that of one parabolic band with as many holes and the same conductivity or Seebeck coefficient.", "The values without an axis are for grains of all orientations side by side.", "While one sign of carrier conducts, the coefficient depends on how the relaxation time changes with energy, and not on its length. The second set of values has scattering in proportion to the density of states, which in doped crystals missed measurements by more, nearly always falling short, and sometimes had the wrong sign.", "Doping only moves the Fermi level in the static crystal's bands, which is crude at 10²¹ per cm³. Phonon drag and polarons are left out, and whether the crystal can be so doped or so heated isn't calculated.", "The remaining notes are on the crystal's structure and ground state.", "Tm is calculated as trivalent, with its 4f electrons held in the core, so their moment and levels are left out. Its PAW file is pslibrary's, regenerated with an added f projector that was set by agreement with VASP.", "Tm's empty 4f level may really lie below the conduction band, and narrow the gap.", "The gap in r²SCAN is usually too narrow, unless a real 4f level lies inside it."], "caution": "Some of these results are doubtful; see the notes after them.", "structure": {"origin_choice": 2, "cell": {"a": 6.803, "c": 5.947}, "sites": [["Tm", "4a", 0, 0.75, 0.125], ["P", "4b", 0, 0.25, 0.375], ["O", "16h", 0, 0.0735, 0.2129]], "relaxed_in": "r²SCAN", "starting_structure": "a measured one from the Crystallography Open Database"}, "values": {"net_doping_per_cm3": [1e+18, 1e+19, 1e+20, 1e+21], "seebeck_coefficient_microvolt_per_K": {"300 K": [666, 469, 275, 124], "600 K": [797, 599, 403, 225], "900 K": [863, 664, 467, 275]}, "seebeck_coefficient_with_scattering_by_density_of_states_microvolt_per_K": {"300 K": [610, 412, 219, 52], "600 K": [705, 506, 310, 133], "900 K": [776, 578, 381, 197]}, "seebeck_coefficient_by_axis_microvolt_per_K": {"a": {"300 K": [660, 462, 268, 115], "600 K": [781, 583, 387, 209], "900 K": [847, 648, 451, 260]}, "c": {"300 K": [718, 520, 325, 168], "600 K": [863, 665, 467, 278], "900 K": [909, 710, 512, 314]}}, "conductivity_over_relaxation_time_1e18_per_ohm_m_s": {"300 K": [0.0097, 0.097, 0.96, 8.9], "600 K": [0.0089, 0.089, 0.88, 8.6], "900 K": [0.0083, 0.083, 0.83, 8.2]}, "conductivity_over_relaxation_time_by_axis_1e18_per_ohm_m_s": {"a": {"300 K": [0.013, 0.13, 1.3, 11], "600 K": [0.011, 0.11, 1.1, 9.9], "900 K": [0.0092, 0.092, 0.92, 8.8]}, "c": {"300 K": [0.0035, 0.035, 0.36, 4.7], "600 K": [0.0053, 0.053, 0.54, 6.0], "900 K": [0.0065, 0.065, 0.65, 6.8]}}, "fermi_level_below_the_valence_band_top_eV": {"300 K": [-0.14, -0.08, -0.01, 0.08], "600 K": [-0.34, -0.22, -0.1, 0.04], "900 K": [-0.56, -0.39, -0.21, -0.02]}, "conductivity_mass_in_electron_masses": {"300 K": [2.9, 2.9, 2.9, 3.2], "600 K": [3.2, 3.2, 3.2, 3.3], "900 K": [3.4, 3.4, 3.4, 3.5]}, "seebeck_mass_in_electron_masses": {"300 K": [3.8, 3.8, 3.9, 4.7], "600 K": [5.3, 5.3, 5.3, 6.0], "900 K": [5.8, 5.8, 5.8, 6.0]}, "highest_power_factor_over_relaxation_time_1e10_W_per_m_K2_s": {"300 K": 14, "600 K": 44, "900 K": 62}, "doping_at_that_power_factor_per_cm3": {"300 K": 1e+21, "600 K": 1e+21, "900 K": 1e+21}, "seebeck_coefficient_at_that_power_factor_microvolt_per_K": {"300 K": 124, "600 K": 225, "900 K": 275}, "gap_of_these_bands_eV": 6.96}, "ground_state": {"method": "r²SCAN", "program": "our DFT code", "energy_above_hull_meV_per_atom": 0, "magnetic_order_without_4f_moments": "none"}, "notes_on_the_results": {"notes": ["The bands have a gap of 6.96 eV, against a gap of 6.97 eV without spin–orbit coupling. The 4f electrons of Tm are held in the core. That leaves out their moments, which would scatter the carriers, and their levels, which may lie in the gap and trap them.", "Within 0.3 eV of their top, the valence bands have maxima at Γ (one valley), at a point near k = (0, 0, 0.4) (2 valleys, 0.15 eV lower) and at a point near k = (0, 0, 0.43) (2 valleys, 0.18 eV lower). Here k is in the reciprocal axes of the conventional cell. Valleys with a barrier of under 15 meV between them count as one.", "The highest power factor is sought among the dopings of 10¹⁷ to 10²¹ per cm³ that give the coefficient the carriers' own sign, and leave the Fermi level within 0.5 eV of the gap. At 300, 600 and 900 K it is still rising at one of those limits.", "The remaining notes are on the crystal's structure and ground state.", "Learned potentials relaxed some other structures of this formula and put them higher, and DFT didn't calculate them, so one may still be lower."]}, "run_times": {"this_property": ["VASP, r²SCAN single point, 2 runs (12 atoms): 32 s (32 k-points, light settings) and 75 s (144 k-points) on 4 vCPUs (AMD EPYC).", "VASP, r²SCAN single point with band energies (12 atoms, 4×4×4 k-mesh, bands at 53 k-points): 2.4 min on 4 vCPUs (AMD EPYC).", "VASP, r²SCAN+SOC single point with band energies, 3 runs (12 atoms, 4×4×4 k-mesh): from 5.5 min (bands at 29 k-points) to 14 min (bands at 149 k-points) on 16 vCPUs (AMD EPYC), summing to 25 min.", "BoltzTraP2, band interpolation and Boltzmann transport (12 atoms, 10 bands, 178 irreducible k-points): 6 s on 4 vCPUs (AMD EPYC).", "BoltzTraP2, band interpolation and search for valleys (12 atoms, 10 bands, 178 irreducible k-points): 2 s on 4 vCPUs (AMD EPYC).", "Together these used 7.0 vCPU-hours."]}}